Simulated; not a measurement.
{"formula": "MgAl2Te4", "space_group": "I-4", "property": "Bader charges", "method": {"name": "r²SCAN+rVV10, with Bader's analysis of the density", "program": "our DFT code", "known_error": "In our tests on over 100 crystals, our DFT code's and VASP's mean charges of an element differed by 0.01 e in the median, and by about 0.3 e at most, in perchlorates, where our DFT code's match a calculation with all the electrons."}, "notes": ["A Bader charge is not an oxidation state: in a salt it's usually smaller, and in an alloy it also counts how the atoms share the space.", "Our own script averages the atoms' charges, and gives any maximum of the density on a bond between two like atoms of a non-metal or metalloid to those atoms.", "The values leave out spin–orbit coupling.", "The remaining notes are on the crystal's structure and ground state.", "The gap in r²SCAN+rVV10 is typically 20 to 30% too narrow, by our tests.", "With spin–orbit coupling a gap in r²SCAN+rVV10 is usually too narrow, so it needn't be nearer the real one than the gap without."], "caution": "The crystal's structure or ground state is in some doubt; see the notes after the results.", "values": {"mean_charges_e": {"Mg": 1.6, "Al": 1.99, "Te": -1.4}, "mean_basin_volumes_Å3": {"Mg": 7.7, "Al": 8.5, "Te": 50.2}}, "structure": {"cell": {"a": 6.194, "c": 11.756}, "sites": [["Mg", "2a", 0, 0, 0], ["Al", "2b", 0, 0, 0.5], ["Al", "2c", 0, 0.5, 0.25], ["Te", "8g", 0.23, 0.2462, 0.6359]], "relaxed_in": "r²SCAN+rVV10", "starting_structure": "a calculated one, made by putting other elements into a structure from the Materials Project or the Crystallography Open Database and relaxing it with the learned potential PET-OMat"}, "ground_state": {"method": "r²SCAN+rVV10", "program": "our DFT code", "energy_above_hull_meV_per_atom": 0, "magnetic_order": "none"}, "notes_on_the_results": {"notes": ["The remaining notes are on the crystal's structure and ground state.", "Learned potentials relaxed some other structures of this formula and put them higher, and DFT didn't calculate them, so one may still be lower."]}, "run_times": {"this_property": ["Our DFT code, r²SCAN+rVV10 single point with Bader charges (7 atoms, 200 k-points): 21 s on 4 vCPUs (AMD EPYC)."]}}